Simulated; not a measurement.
{"formula": "TaOI2", "space_group": "C2/m", "property": "dielectric response", "method": {"name": "r²SCAN perturbation theory for the field, and r²SCAN+rVV10 finite displacements for the vibrations, at 0 K", "program": "dft"}, "notes": ["In our tests on crystals that have gaps under 1.5 eV and no Pb or Bi, the electronic permittivity was up to 40% off.", "The indices and the reflectance, at normal incidence, hold well below the gap and above the vibrations, and the polarisability is by Clausius and Mossotti's relation. A single permittivity is a mean over directions, and the single index and the reflectance follow from the mean electronic permittivity. The principal indices are listed lowest first, and the birefringence is their spread.", "Tensors have x along a and y in the plane of a and b, and a Born tensor is that of the atom at its site's listed position, with a row for each direction of the field. An element's sites are numbered in the structure's order.", "The listed frequencies are harmonic, at Γ and transverse, with each degenerate set given once. Stability away from Γ wasn't calculated.", "The values leave out spin–orbit coupling.", "The remaining notes are on the crystal's structure and ground state.", "The gap of a halide in r²SCAN+rVV10 is typically 25 to 35% too narrow, by our tests."], "caution": "Some of these results are doubtful; see the notes after them.", "values": {"static_permittivity": 20.2, "electronic_permittivity": 6.47, "ionic_permittivity": 13.7, "refractive_index": 2.54, "principal_refractive_indices": [2.279, 2.484, 2.838], "birefringence": 0.559, "reflectance_below_the_gap": 0.19, "electronic_polarisability_Å3_per_formula_unit": 16.6, "static_permittivity_tensor": [[6.47, 0, -1.76], [0, 41.4, 0], [-1.76, 0, 12.7]], "electronic_permittivity_tensor": [[5.38, 0, -0.71], [0, 6.17, 0], [-0.71, 0, 7.86]], "born_charges_e": [{"site": "Ta", "mean": 5.12, "tensor": [[2.49, 0, -0.39], [0, 8.98, 0], [-0.42, 0, 3.87]]}, {"site": "O", "mean": -3.77, "tensor": [[-1.04, 0, 0.16], [0, -8.68, 0], [0.17, 0, -1.6]]}, {"site": "I1", "mean": -0.86, "tensor": [[-0.62, 0, 0.28], [0, -0.25, 0], [0.29, 0, -1.72]]}, {"site": "I2", "mean": -0.48, "tensor": [[-0.83, 0, -0.04], [0, -0.06, 0], [-0.04, 0, -0.55]]}], "infrared_active_frequencies_cm-1": [61, 67, 118, 130, 138, 202, 229, 257, 401], "permittivity_that_each_adds": [2.86, 4.16, 0.01, 1.18, 0.09, 0.08, 0.42, 0.18, 4.71], "other_optical_frequencies_cm-1": [57, 63, 70, 81, 104, 109, 137, 157, 181, 228, 265, 399], "highest_polar_longitudinal_frequency_cm-1": 734}, "structure": {"cell": {"a": 15.443, "b": 3.864, "c": 7.461, "beta": 105.29}, "sites": [["Ta", "4i", 0.0004, 0, 0.2945], ["O", "4i", 0.5007, 0, 0.2874], ["I", "4i", 0.1263, 0, 0.0679], ["I", "4i", 0.1547, 0, 0.5863]], "relaxed_in": "r²SCAN+rVV10", "starting_structure": "a measured one from the Crystallography Open Database"}, "ground_state": {"method": "r²SCAN+rVV10", "program": "dft", "energy_above_hull_meV_per_atom": 0, "magnetic_order": "none"}, "notes_on_the_results": {"notes": ["Light that passes straight through the layers has indices of 2.484 and 2.837, which differ by 0.354. The least direct gap is only 1.25 eV in r²SCAN+rVV10, whose gaps are usually too narrow, so the electronic permittivity and the figures that grow with it may be too large. In our tests r²SCAN's ε∞ was 7% above measurement in GaAs, but 29% in Cu₂O, whose band edge has d states.", "For a field straight across the layers the static permittivity is 6.00. Of the 13.7 that the ions add to the mean permittivity, 4.71 comes from the vibration at 401 cm⁻¹ (kinetic energy 96% O), 4.16 from that at 67 cm⁻¹ (62% I and 38% Ta) and 2.86 from that at 61 cm⁻¹ (80% I and 20% Ta). The polar vibrations' mean frequency, weighted by what each adds and taken over inverse squares, is 87 cm⁻¹.", "The lowest optical vibration's kinetic energy is 100% I, and the highest one's 96% O.", "The structure's symmetry forbids piezoelectricity."], "on_the_method": {"known_error": "In our tests against measurements, in r²SCAN, electronic permittivities over 5, in transition metals' compounds, were typically 16% too high (12 crystals), and static ones from 20 to 40 were 16% off (20, mostly measured at room temperature)."}}, "run_times": {"this_property": ["r²SCAN+rVV10 finite-difference Γ-point phonons with their ground state (8 atoms, 120 k-points): 68 s on 16 vCPUs (AMD EPYC).", "r²SCAN DFPT permittivity and Born charges with their ground state (8 atoms, 120 k-points, further k-points of its own for the field's response): 36 s on 16 vCPUs (AMD EPYC).", "Together these used 28 vCPU-minutes."]}}